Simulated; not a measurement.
{"formula": "Ge4Se3S", "space_group": "P-1", "property": "point defect", "of": {"defect": "Se vacancy", "site": ["Se", "2i", 0.3034, 0.2988, 0.3547]}, "method": {"name": "DD-RSH-CAM supercell at one k-point, with the atoms relaxed from where r²SCAN+rVV10 left them after a search in PBEsol, and corrected for its size, with r²SCAN+rVV10's changes of energy in a larger supercell of 144 atoms", "program": "VASP 6.6.1, with our DFT code for the band gap and the permittivities, and pydefect 0.10.1 for the correction", "known_error": "Seven anion vacancies' levels were 0.2 eV from measured ones on average; those tests had no larger supercell and no relaxation in the hybrid."}, "notes": ["The remaining notes are on the crystal's structure and ground state.", "The gap in r²SCAN+rVV10 is typically 20 to 30% too narrow, by our tests."], "caution": "Some of these results are doubtful; see the notes after them.", "structure": {"cell": {"a": 5.877, "b": 5.877, "c": 11.481, "alpha": 101.78, "beta": 102.24, "gamma": 100.62}, "sites": [["Ge", "2i", 0.1279, 0.2457, 0.1247], ["Ge", "2i", 0.2415, 0.6162, 0.6207], ["Ge", "2i", 0.244, 0.8698, 0.3799], ["Ge", "2i", 0.3624, 0.255, 0.8678], ["Se", "2i", 0.2074, 0.6968, 0.1511], ["Se", "2i", 0.2975, 0.8065, 0.8499], ["Se", "2i", 0.3034, 0.2988, 0.3547], ["S", "2i", 0.1889, 0.2113, 0.6501]], "relaxed_in": "r²SCAN+rVV10", "starting_structure": "an ordered model of a disordered alloy, made by putting other elements into a structure from the Materials Project or the Crystallography Open Database and relaxing it with the learned potential PET-OMat"}, "values": {"host_band_gap_eV": 1.45, "stable_charges": [2, 0, -1, -2], "further_charges_may_be_stable": true, "transition_levels": [{"charges": "+2/0", "above_valence_band_eV": 0.65, "below_conduction_band_eV": 0.8}, {"charges": "0/-1", "above_valence_band_eV": 0.87, "below_conduction_band_eV": 0.58}, {"charges": "-1/-2", "above_valence_band_eV": 0.98, "below_conduction_band_eV": 0.48}]}, "ground_state": {"method": "r²SCAN+rVV10", "program": "our DFT code", "energy_above_hull_meV_per_atom": 31, "magnetic_order": "none"}, "notes_on_the_results": {"notes": ["Charges from +2 to −2 were calculated, in a supercell of 64 atoms whose images lie 11.8 Å apart. There, at one mean-value k-point, away from Γ, VASP relaxed 28 defect structures with PBEsol, and then, with r²SCAN+rVV10, the best at each charge that the defect held. A relaxation stops, often at its first step in the second functional, once it is predicted to gain under 4 meV more in the first or 8 meV in the second, and that gain is counted. One that runs out of steps may have up to 50 meV left. The size correction (after Kumagai and Oba) uses a static permittivity of 17 to 22 by axis. Each of three sites of Se had its own search through the charges. The numbers here are for the site Se3, on which the defect costs least in r²SCAN+rVV10, to within 0.1 eV, in mid-gap.", "VASP then relaxed the perfect cell and five of the defect's structures in DD-RSH-CAM, on the same lattice but without dispersion forces. The perfect cell's atoms moved by up to 0.03 Å, which gained 0.08 eV, and the defect's structures were given the same moves beforehand. The valence-band top is the perfect cell's highest level, moved by r²SCAN's step from its k-point to the true top. The gap of 1.45 eV is DD-RSH-CAM's by our DFT code on r²SCAN's structure, plus the 0.04 eV by which relaxing widened it at the cell's k-point. DD-RSH-CAM's share of exact exchange falls from 100% at short range to 8% at long range, which is the inverse of the crystal's electronic permittivity, and is half way between at 0.4 Å.", "With r²SCAN+rVV10, VASP also relaxed the states that are stable or nearly so in a larger supercell, of 144 atoms whose images lie 15.6 Å apart, and corrected them likewise. That changed their energies by −0.05 eV at +2, −0.01 eV at +1, +0.03 eV at 0, −0.05 eV at −1 and −0.10 eV at −2. DD-RSH-CAM wasn't run in that cell, and its energies at those charges are given the same changes.", "As the Fermi level rises through the gap, the defect's charge goes from +2 to 0, then −1, then −2. (+2/0) lies 0.65 eV above the valence-band top and 0.80 eV below the conduction-band bottom. It takes more than one electron at once (negative U), and there the charge +1 lies 0.22 eV higher. (0/−1) lies 0.87 eV above the valence-band top and 0.58 eV below the conduction-band bottom. (−1/−2) lies 0.98 eV above the valence-band top and 0.48 eV below the conduction-band bottom.", "Counting from the valence-band top, the study from r²SCAN+rVV10's energies, in HSE06's gap of 1.5 eV, has (+2/0) at 0.46 eV; (0/−1) at 0.81 eV; (−1/−2) at 0.90 eV. That puts (+2/0) 0.99 eV, (0/−1) 0.64 eV and (−1/−2) 0.56 eV below HSE06's conduction-band bottom.", "At a charge of +2, its 3 nearest Ge (at first 2.53 to 2.56 Å away) move by 0.5 to 0.8 Å outwards. At a charge of 0, its 3 nearest Ge (at first 2.53 to 2.56 Å away) move by 0.3 to 0.6 Å inwards. At a charge of −1, with one unpaired electron and 44% of the atoms' spin on one Ge, one Ge atom nearby moves 2.1 Å, into the empty site, and then has 2 Ge at 2.53 to 2.63 Å and 1 Se at 2.58 Å. At a charge of −2, one Ge atom nearby moves 1.9 Å towards the site, and then has 2 Ge at 2.56 to 2.63 Å and 1 Se at 2.66 Å.", "The defect's own relaxation in DD-RSH-CAM gained 0.03 eV at +2, 0.03 eV at +1, 0.01 eV at 0, 0.03 eV at −1 and 0.02 eV at −2.", "The following capture's numbers are only for information, and aren't settled, since one of its two states isn't counted as stable. At a charge of +1 the defect can capture a hole from the valence-band top, which frees 0.87 eV. The atoms then move, by 7.5 amu^½ Å in mass-weighted distance, and give 0.44 eV to phonons, so the emission peaks at 0.43 eV. Of that relaxation, 0.08 eV is the correction for the cell's size, mostly for the ions' polarisation beyond it. The motion and its forces are only those within the cell. By the forces that set off that motion, the phonons' mean energy is 14 meV, and so the Huang–Rhys factor is 32. That makes the band 0.18 eV wide at half its height in the cold, and 0.36 eV at 300 K. The two states' parabolas cross 0.10 eV up, which is the classical barrier to capture without light. Any error in DD-RSH-CAM's gap passes into these energies. This capture is at the level (+2/+1), 0.87 eV above the valence-band top and 0.58 eV below the conduction-band bottom. That isn't among the levels above, since the state at a charge of +1 misses being stable by 0.22 eV where it comes nearest. In that state, with one unpaired electron and 53% of the atoms' spin on one Ge, its 3 nearest Ge (at first 2.53 to 2.56 Å away) move by up to 0.8 Å outwards and 0.2 Å inwards.", "The levels on the other sites are only for information, and are from r²SCAN+rVV10's energies in the first supercell, counted from HSE06's valence-band top. On Se1 it costs 0.04 eV less in mid-gap, and has (+2/0) at 0.33 eV. On Se2 it costs 0.04 eV less in mid-gap, and has (+2/0) at 0.33 eV. Another site is within 0.1 eV of the cheapest somewhere in the gap, and its acceptor level may differ from the reported site's by over 0.25 eV, so the real crystal may have both sites' levels.", "At a charge of −1 it has in effect become Ge on Se's site beside a vacancy of Ge. No barrier to that change was calculated, so a plain vacancy may persist, with other levels. Only the nearest neighbours are listed, so longer bonds may be left out. An element's sites are numbered in the order in which the structure lists them.", "The charge −1 is stable by only 0.05 eV, which is within this method's error, so it may not be stable at all."]}, "run_times": {"this_property": ["Our DFT code, r²SCAN DFPT permittivity and Born charges with their ground state (16 atoms, 84 k-points, 216-point k-mesh for the density and further k-points of its own for the field's response): 14 s on one H100 GPU.", "Our DFT code, RPA@r²SCAN dielectric matrix at one q-point with its ground state (16 atoms, 2 k-points, 1,537 empty bands, 150 eV screening cutoff): 32 s on 16 vCPUs (AMD EPYC).", "Our DFT code, DD-RSH-CAM single point (16 atoms, 60 k-points): 3.9 min on 32 vCPUs (AMD EPYC).", "Our DFT code, DD-RSH-CAM's screened stand-in single point with band energies (16 atoms, 60 k-points, bands at 9 k-points): 11 min on 32 vCPUs (Intel Xeon).", "Our DFT code, r²SCAN single point (16 atoms, 32 k-points): 13 s on 4 vCPUs (AMD EPYC).", "Our DFT code, r²SCAN single point (16 atoms, 140 k-points): 18 s on 16 vCPUs (AMD EPYC).", "Our DFT code, r²SCAN single point with band energies, 3 runs (16 atoms): from 8 s (60 k-points, bands at 4 k-points) to 20 s (32 k-points, bands at 133 k-points) on 16 vCPUs (AMD EPYC), summing to 41 s.", "Our DFT code, r²SCAN single point with band energies (16 atoms, 32 k-points, bands at 15 k-points): 17 s on 4 vCPUs (AMD EPYC).", "Our DFT code, HSE06 single point with band energies (16 atoms, 60 k-points, bands at 9 k-points): 6.8 min on 32 vCPUs (AMD EPYC).", "Our DFT code, r²SCAN DFPT Γ-point phonons, permittivity and Born charges with their ground state (16 atoms, 84 k-points, 216-point k-mesh for the density and further k-points of its own for the field's response): 7.6 min on 16 vCPUs (AMD EPYC).", "pydefect, finite-size charge corrections, 36 runs: 2 to 4 s each on 4 vCPUs, summing to 88 s.", "Its runs, timed or not, include those on the perfect crystal, and the semilocal search for the defect's structures."]}}